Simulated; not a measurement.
{"title": "A matched pair for the selective deposition of Mo: Mo(cht)(CO)₃, with aniline as the inhibitor, on TiN(100) and on SiO₂", "precursor": "Mo(cht)(CO)₃ [tricarbonyl(cycloheptatriene)molybdenum]", "inhibitor": "aniline", "co-reactant": "H₂ [hydrogen]", "series": ["Selective deposition: each precursor, after aniline, on two surfaces. The first is bare TiN(100), and the second is amorphous SiO₂ with 4.1 OH per nm²", "Selective deposition: Mo(cht)(CO)₃ [tricarbonyl(cycloheptatriene)molybdenum], after each inhibitor, on two surfaces. The first is bare TiN(100), and the second is amorphous SiO₂ with 4.1 OH per nm²"], "method": "Plane-wave PAW DFT, on periodic slabs. Learned potentials quenched any glass and proposed the poses and paths, and r²SCAN+rVV10 refined the lowest, so it gives the structures, bond lengths and charges. The other functionals' energies are single points on those structures, with hybrids only where the slab has a gap. A lower pose or path may exist, and only a few sorts of first reaction were searched. On a layer those were up to three sorts at what is left of the surface, and one attack on the inhibitor.", "known_errors": "Such calculations failed our test of whether they predict a measured selectivity. A kinetic rule, which we fixed beforehand, turned their energies into a call of growth on one surface, on the other, or with no selectivity. It was right for 22 of 50 published cases (44%), where always saying “no selectivity” is right for 25. Of the 25 selective cases it got 6 and had 3 backwards, and it called 9 of the other 25 selective. Where all the functionals agreed it was right for 19 of 38. On 24 further cases it got 11, as does that same guess. This tests the slabs, the energies and that rule together, and says nothing of any one energy's accuracy. The simpler comparisons of rates that are given here weren't tested themselves, and neither they nor the methods' agreement should be read as a forecast of whether or where a film grows. Each surface is one small, ideal patch, which is taken to stay as it is. A rate is that of the most reactive site that was found, however scarce, so a face with few such sites can seem as reactive as one with many. Steps, grain boundaries, dirt, later reactions, the precursor's decomposition in the gas and the growth of nuclei are left out, so a ratio of first steps' rates isn't a film's selectivity. This method's transition states missed our check against measurements: r²SCAN+rVV10 put 18 of 19, mostly of small molecules on silicon and metals, lower against the gas than experiments do, and was off by 0.38 eV on average (76% of their mean size, or 3.7 decades in a rate at 250 °C), and rev-vdW-DF2 by 0.30 eV (59%). A second check judged r²SCAN+rVV10's mean errors by pass marks that we fixed beforehand. Its measurements are mostly of small molecules, and its desorptions mostly of weakly bound ones, near 200 K. The 55 free-energy barriers to desorption from metals were 22% off, mostly too high, which passes, but is no better than guessing one value for all (rev-vdW-DF2 was 30% off, mostly too low, and misses). Without Au and Ag r²SCAN+rVV10's error is 32%, which would miss. The 31 on bare oxides and graphite were 18% off, which passes (rev-vdW-DF2 was 29% off, and misses). The 20 prefactors of desorption were 1.5 decades off, mostly too high, which only just passes, but is no better than guessing one value for all. The 16 free-energy barriers to a first reaction on metals were 26% off, mostly too low, which misses (rev-vdW-DF2 was 26% off, mostly too low, and misses). The 14 free-energy barriers to a layer's decomposition on metals were 51% off, mostly too high, which misses, and is no better than guessing one value for all (rev-vdW-DF2 was 50% off, and misses). The worst was four times too high, in a perfect layer that left its fragments no free site, and 3 more layers gave no value. The 10 chances that a precursor reacts at a collision were 4.2 decades off, too high in 8, which misses, and is no better than guessing one value for all (rev-vdW-DF2 was 4.0 decades off, too high in 8, and misses). About half of those references are our estimates from the dose that saturates a face, whereas the calculation is for its best site. The 12 chances that H₂ or CH₄ reacts at a collision with a metal were 1.6 decades off, too high in 12, which passes (rev-vdW-DF2 was 1.0 decades off, too high in 10, and passes). The 43 full layers' densities were 27% off, which misses. On metals the outcome was right for 42 of 43 molecules that react on heating, and 18 of 27 that leave whole, which misses. Another 5 of its slowest cases hadn't ended. No rate was checked for a precursor of Mo, Ru or Hf, on a native oxide, or for any precursor on a layer. The SiO₂ slab isn't in its lowest form. The values here count from the slab as it was prepared, unless they say otherwise.", "definitions": "Energies are electronic ones, in eV, with no zero-point term. A binding energy, a top and a reaction energy count from the surface and the molecule apart, and are negative where they lie lower. A reaction's top is its highest saddle, or what stands in for one, and its products may lie higher still. Its barrier is that top above the whole molecule's bound state, as it's given. No barrier was searched between that state and the gas or a path's start, so the desorption barrier is taken as the binding's size. A reaction's values are those of the site where its path was followed, and its product may lie lower at another. A table of the fastest reaction's rates takes each method's own fastest at each temperature. But on a layer each reaction's way in from the gas was followed too, and gives the top where it's the harder step. A layer's loss counts from the intact layer, with any co-reactant apart. It's that of one of the better-held molecules, so a weaker one may go sooner, and the last ones later. A method that has no value for it is given r²SCAN+rVV10's in the fates. Those and the uptakes are a freshly dosed layer's, before any co-reactant. A star marks what is bound to the surface, and ·H a molecule or ligand that has taken up a hydrogen.", "rates": {"about": "Rates are by transition-state theory, from each named method's energies on r²SCAN+rVV10's structures, with a value for each temperature. The spread is the range of the methods' logarithms. rev-vdW-DF2 and optB88-vdW are close kin, so their agreement shows little. Gases are ideal, with their translation, rigid rotation, symmetry number and spin. Calculated vibrations are r²SCAN+rVV10's harmonic ones, of the whole molecule and of the surface's light atoms that it engages. A small imaginary one counts as real, and any under 50 cm⁻¹ is raised to that. Estimated vibrations come from a rule of ours, which turns a gas's rigid motions into soft vibrations and is fitted to calculated ones, so their prefactors are only typical ones. On 919 calculated states, most of them outside that fit, it misses the free energy's thermal part by 12% on average (about 13-fold in a rate at 280 °C), and by far more with bulky ligands, so it's shifted to match a like calculated state where there is one. For a bulky precursor that is bonded or reacting on an insulator's layer, that shift instead comes from fits of ours to how tightly its structure is held, made on about 4,000 calculated states. With each face left out in turn, they miss those states' thermal part by 5% on average (about threefold in a rate at 250 °C). They're less sure in the most crowded states, and at a top that is no saddle. On a conductor's layer the same fits are used, and are less sure, since they were made on insulators. They're corrected there by half of their mean miss on the clean face, for that precursor or else for others. Every site is taken to cover 0.2 nm², to match the calculated one, to ignore its neighbours and to trap each molecule that strikes it while it's empty. Desorption follows from that by detailed balance. “At once” marks a constant over kT/h, about 10¹³ s⁻¹, where this theory fails and no spread is given. A reaction's rate is how fast an unreacted site is converted for good, if that were its only reaction. A product can fall back until its by-product leaves, or until a further step uses it up, which is assumed to take a second. Only the time that a site spends unreacted is counted, so a rate can exceed that step's. A layer's group that leaves as a molecule counts as lost only once it's in the gas. An H atom that splits off an arriving molecule on a metal is assumed not to return. The rate includes the wait for a molecule, so it can't exceed the collisions, and methods that all reach that limit may still differ on the barrier. Tunnelling, other conformers and a weakly bound molecule's free gliding are left out, so the spread isn't the whole error. These are single steps on an ideal face, and not rates of growth.", "celsius": [150, 250, 350], "pressures_Pa": {"precursor": 10, "inhibitor": 100, "co-reactant": 100}}, "surfaces": {"TiN(100)": {"is": "bare TiN(100)", "work_function_eV": {"r²SCAN+rVV10": 2.79}}, "SiO₂": {"is": "amorphous SiO₂ with 4.1 OH per nm²", "note": "This is one patch of 1.5 nm² of one glass, whose sites differ from each other and from other patches'. It has strained small rings, and hollows about 5 Å deep.", "slab's_band_edges_from_the_vacuum_eV": {"r²SCAN+rVV10": {"highest_filled": -8.15, "lowest_empty": -1.93}, "HSE06-D3(BJ)": {"highest_filled": -9.09, "lowest_empty": -1.75}}}}, "precursor_on_the_clean_surfaces": {"TiN(100)": {"cell": "1.16 nm², 104 atoms before the gas, 3×3 k-points and 540 eV", "doubts": ["Some of these results are doubtful; see the notes after them."], "whole_molecule": {"held_by": "1 bond between its Mo and the face's N and 3 bonds between its C and the face's Ti", "shortest_distances_Å": {"its Mo to the face's N": 2.1, "its C to the face's Ti": 2.57}, "its_most_stretched_bond": "Mo–C, by 92%", "bader_charge_of_the_bound_molecule_e": -1.02, "binding_energy_eV": {"r²SCAN+rVV10": -2.32, "rev-vdW-DF2": -1.86, "optB88-vdW": -2.1, "spread": "0.46 eV (20%)"}, "vibrations": "calculated", "desorption": {"log10_prefactor_per_second_at_250_C": 19.4, "log10_rate_constant_per_second": {"r²SCAN+rVV10": [-7.8, -2.6, 0.9], "rev-vdW-DF2": [-2.3, 1.9], "optB88-vdW": [-5.2, -0.4, 2.7]}}}, "fastest_reaction_by_r²SCAN+rVV10_at_250_C": {"equation": "Mo(cht)(CO)₃ → Mo(cht)(CO)₂* + CO*", "doubts": ["Its top is the highest structure on the lowest way through all that DFT's search calculated, and may be no true saddle.", "Some of these results are doubtful; see the notes after them."], "sort": "scission of its Mo–CO bond", "lengths_at_its_top_Å": {"Mo–C, parting": 2.22}, "bader_charge_of_the_gas's_atoms_at_its_end_e": -1.18, "reaction_energy_eV": {"r²SCAN+rVV10": -2.63, "rev-vdW-DF2": -2.12, "optB88-vdW": -2.36, "spread": "0.51 eV (19%)"}, "vibrations": "calculated", "log10_prefactor_per_second_at_250_C": 13.5, "notes_on_the_results": {"doubts": ["An approximate top stands in for its transition state, so its rate is rough. By r²SCAN+rVV10 at 250 °C its product mostly falls back, so its rate rests on the assumed further step, and would be higher if that is quicker.", "Its reaction energy is that of a lower form of the product, to which no way was calculated."]}}, "other_reactions": [{"equation": "Mo(cht)(CO)₃ → MoC₁₀H₈O₃*, with new covalent bonds", "r²SCAN+rVV10": {"reaction_energy_eV": -1.68}, "notes_on_the_results": {"doubts": ["At 250 °C its product mostly falls back."]}}, {"equation": "Mo(cht)(CO)₃ → C₁₀H₇MoO₃* + H*, by C–H scission, on the face's metal atoms", "r²SCAN+rVV10": {"reaction_energy_eV": -1.13}}, {"equation": "Mo(cht)(CO)₃ → C₁₀H₇MoO₃* + H*, by C–H scission, with the H going to the face's N", "doubts": ["Some of these results are doubtful; see the notes after them."], "r²SCAN+rVV10": {"reaction_energy_eV": -0.84}, "notes_on_the_results": {"doubts": ["At 250 °C its product mostly falls back.", "Its reaction energy is that of a lower form of the product, to which no way was calculated."]}}], "notes_on_the_results": {"doubts": ["The bound molecule has a bond far longer than in the gas (Mo–C, by 92%), so it's only loosely called whole. Its binding, and the barriers that count from it, are those of a molecule that has already opened or partly come apart."]}}, "SiO₂": {"cell": "1.45 nm², 101 atoms before the gas, 1×1 k-points and 540 eV", "doubts": ["The loss of its triene wasn't among the sorts that were searched, and might be faster than any that is given."], "whole_molecule": {"held_by": "2 hydrogen bonds between its O and the face's H", "shortest_distances_Å": {"its O to the face's H": 1.8}, "its_most_stretched_bond": "Mo–C, by 3%", "bader_charge_of_the_bound_molecule_e": 0.03, "binding_energy_eV": {"r²SCAN+rVV10": -1.15, "rev-vdW-DF2": -1.04, "optB88-vdW": -1.39, "HSE06-D3(BJ)": -1.27, "ωB97M-V": -1.16, "spread": "0.35 eV (30%)"}, "vibrations": "calculated", "desorption": {"log10_prefactor_per_second_at_250_C": 19.2, "log10_rate_constant_per_second": {"r²SCAN+rVV10": [6.8, 9.2, 10.8], "rev-vdW-DF2": [8.1, 10.3, 11.7], "optB88-vdW": [4.0, 6.9, 8.8], "HSE06-D3(BJ)": [5.3, 8.0, 9.8], "ωB97M-V": [6.7, 9.1, 10.7], "spread": [4.1, 3.4, 2.9]}}}, "fastest_reaction_by_r²SCAN+rVV10_at_250_C": {"equation": "O–H* + Mo(cht)(CO)₃ → O–Mo(CO)₃(cht·H)*", "doubts": ["Some of these results are doubtful; see the notes after them."], "sort": "addition of the face's O–H to its cht ligand and its Mo", "lengths_at_its_top_Å": {"O–H, parting": 1.39, "H–C, forming": 1.4, "Mo–O, forming": 3.32}, "bader_charge_of_the_gas's_atoms_at_its_end_e": 0.75, "reaction_energy_eV": {"r²SCAN+rVV10": -1.12, "rev-vdW-DF2": -1.01, "optB88-vdW": -1.33, "HSE06-D3(BJ)": -1.15, "ωB97M-V": -1.28, "spread": "0.32 eV (29%)"}, "vibrations": "calculated", "log10_prefactor_per_second_at_250_C": 13.8, "notes_on_the_results": {"doubts": ["By r²SCAN+rVV10 at 250 °C its product mostly falls back, so its rate rests on the assumed further step, and would be higher if that is quicker.", "A path with a saddle 0.14 eV lower was passed over, for its poorer product or its other stages."]}}, "other_reactions": [{"equation": "Mo(cht)(CO)₃ → Mo(cht)(CO)₂* + CO", "r²SCAN+rVV10": {"reaction_energy_with_the_by_product_in_the_gas_eV": 0.73}}]}}, "inhibitor_on_the_clean_surfaces": {"TiN(100)": {"cell": "1.16 nm², 104 atoms before the gas, 3×3 k-points and 510 eV", "whole_molecule": {"held_by": "1 bond between its N and the face's Ti", "shortest_distances_Å": {"its N to the face's Ti": 2.37}, "bader_charge_of_the_bound_molecule_e": -0.05, "binding_energy_eV": {"r²SCAN+rVV10": -1.35, "rev-vdW-DF2": -1.16, "optB88-vdW": -1.31, "spread": "0.19 eV (14%)"}, "vibrations": "calculated", "desorption": {"log10_prefactor_per_second_at_250_C": 17.6, "log10_rate_constant_per_second": {"r²SCAN+rVV10": [2.8, 5.7, 7.6], "rev-vdW-DF2": [5.0, 7.5, 9.1], "optB88-vdW": [3.2, 6.0, 7.9], "spread": [2.2, 1.8, 1.5]}}}, "fastest_reaction_by_r²SCAN+rVV10_at_250_C": {"equation": "aniline → NHPh* + H*, by N–H scission, with the H going to the face's N", "doubts": ["Some of these results are doubtful; see the notes after them."], "sort": "scission of its N–H bond at the face's N", "lengths_at_its_top_Å": {"N–H, parting": 1.37, "H–N, forming": 1.25}, "bader_charge_of_the_gas's_atoms_at_its_end_e": -0.31, "reaction_energy_eV": {"r²SCAN+rVV10": -0.71, "rev-vdW-DF2": -0.42, "optB88-vdW": -0.57, "spread": "0.29 eV (41%)"}, "vibrations": "calculated and estimated", "log10_prefactor_per_second_at_250_C": 12.7, "notes_on_the_results": {"doubts": ["By r²SCAN+rVV10 at 250 °C its H could return within a second, so its rate holds only if that H is carried off."]}}, "other_reactions": [{"equation": "aniline → C₆H₆N* + H*, by C–H scission, on the face's metal atoms", "doubts": ["Some of these results are doubtful; see the notes after them."], "r²SCAN+rVV10": {"reaction_energy_eV": -0.55}, "notes_on_the_results": {"doubts": ["Its reaction energy is that of a lower form of the product, to which no way was calculated."]}}, {"equation": "aniline → C₆H₆N* + H*, by C–H scission, with the H going to the face's N", "r²SCAN+rVV10": {"reaction_energy_eV": -0.03}, "notes_on_the_results": {"doubts": ["At 250 °C its product mostly falls back."]}}]}, "SiO₂": {"cell": "1.45 nm², 101 atoms before the gas, 1×1 k-points and 540 eV", "whole_molecule": {"held_by": "1 hydrogen bond between its N and the face's H", "shortest_distances_Å": {"its N to the face's H": 1.73}, "bader_charge_of_the_bound_molecule_e": 0.11, "binding_energy_eV": {"r²SCAN+rVV10": -1.13, "rev-vdW-DF2": -1.03, "optB88-vdW": -1.3, "HSE06-D3(BJ)": -1.16, "ωB97M-V": -1.17, "spread": "0.27 eV (24%)"}, "vibrations": "calculated", "desorption": {"log10_prefactor_per_second_at_250_C": 17.4, "log10_rate_constant_per_second": {"r²SCAN+rVV10": [7.5, 9.0], "rev-vdW-DF2": [6.3, 8.5, 9.9], "optB88-vdW": [5.8, 7.7], "HSE06-D3(BJ)": [7.2, 8.8], "ωB97M-V": [7.1, 8.7]}}}, "fastest_reaction_by_r²SCAN+rVV10_at_250_C": {"equation": "OH* + aniline → NHPh* + H₂O", "doubts": ["Some of these results are doubtful; see the notes after them."], "sort": "condensation of its N–H with the face's O–H group", "lengths_at_its_top_Å": {"N–H, parting": 1.34, "O–H, parting": 1.34, "Si–N, forming": 1.85, "H–O, forming": 1.18}, "desorption_barrier_of_the_by_product_eV": {"r²SCAN+rVV10": 0.5, "rev-vdW-DF2": 0.38, "optB88-vdW": 0.46, "HSE06-D3(BJ)": 0.39, "ωB97M-V": 0.47, "spread": "0.12 eV (24%)"}, "vibrations": "calculated", "log10_prefactor_per_second_at_250_C": 11.8, "notes_on_the_results": {"doubts": ["An approximate top stands in for its transition state, so its rate is rough.", "Its top is a saddle that a separate search of ours found, and wasn't converged again here."]}}, "other_reactions": [{"equation": "aniline → NHPh* + H*, by N–H scission, opening one of the face's Si–O bonds", "r²SCAN+rVV10": {"reaction_energy_eV": -0.46}, "notes_on_the_results": {"doubts": ["At 250 °C its product mostly falls back."]}}]}}, "inhibitor_layers": {"TiN(100)": {"form": "a layer of C₆H₆N from aniline, held by N–Ti bonds (aniline → C₆H₆N* + ½ H₂)", "doubts": ["Some of these results are doubtful; see the notes after them."], "molecules_in_the_cell": 8, "height_Å": 6.5, "bonds_to_the_face": {"N–Ti": {"for_each_molecule": 1.0, "mean_Å": 1.97}}, "share_of_the_face_hidden_from_above": 0.92, "widest_opening_from_above_Å": 0.9, "widest_opening_with_one_missing_Å": 2.0, "energy_of_adding_the_first_eV": {"r²SCAN+rVV10": -1.27, "rev-vdW-DF2": -0.99, "optB88-vdW": -1.19, "spread": "0.28 eV (22%)"}, "loss_by_H₂": {"equation": "C₆H₆N* + H₂ → aniline + H*", "note": "In r²SCAN+rVV10 its top is crossed far faster than this, and the rate is set by the escape of what leaves.", "reaction_energy_with_the_by_product_adsorbed_eV": {"r²SCAN+rVV10": -0.02, "rev-vdW-DF2": 0.06, "optB88-vdW": 0.09, "spread": "0.11 eV"}, "reaction_energy_with_the_by_product_in_the_gas_eV": {"r²SCAN+rVV10": 1.66, "rev-vdW-DF2": 1.6, "optB88-vdW": 1.86, "spread": "0.26 eV (16%)"}, "vibrations": "calculated", "log10_rate_per_molecule_per_second": {"r²SCAN+rVV10": [-11.3, -7.4, -4.8], "rev-vdW-DF2": [-10.7, -6.9], "optB88-vdW": [-13.8, -9.4, -6.5]}}, "notes_on_the_results": {"doubts": ["The program warned of the cell with 4 molecules (density in vacuum).", "The program warned of the cell with 5 molecules (density in vacuum).", "The program warned of the cell with 6 molecules (density in vacuum).", "The program warned of the cell with 7 molecules (density in vacuum).", "The program warned of the cell with 8 molecules (density in vacuum).", "The program warned of the cell with 9 molecules (density in vacuum).", "The program warned of the layer with a hole (density in vacuum)."]}}, "SiO₂": {"form": "a layer of C₆H₆N from aniline, held by N–Si bonds, in place of some of the face's OH (aniline + OH* → C₆H₆N* + H₂O)", "molecules_in_the_cell": 5, "molecules_per_nm2": 3.4, "bonds_to_the_face": {"N–Si": {"mean_Å": 1.7}}, "hydrogen_bonds": {"the face's O–H to its N": {"for_each_molecule": 0.2, "mean_Å": 1.78}, "its N–H to the face's O": {"for_each_molecule": 0.2, "mean_Å": 2.17}}, "share_of_the_face_hidden_from_above": 0.81, "widest_opening_from_above_Å": 3.2, "widest_opening_with_one_missing_Å": 4.3, "energy_of_adding_the_first_eV": {"r²SCAN+rVV10": 0.11, "rev-vdW-DF2": 0.12, "optB88-vdW": -0.07, "HSE06-D3(BJ)": -0.05, "ωB97M-V": 0.0, "spread": "0.19 eV (173%)"}, "notes_on_the_results": {"doubts": ["By r²SCAN+rVV10 this form wouldn't be taken up in 100 s at 100 Pa and then stay for a second, between 100 and 300 °C, so the layer may not form.", "At 200 °C, with the inhibitor at 100 Pa and what it gives off at 0.1 Pa, this layer's free energy is about 0.4 eV a cell above that of a layer of 1 molecule, by r²SCAN+rVV10 and a lone molecule's thermal terms. So it would fill only with more of the inhibitor, or less of that gas."]}}}, "precursor_on_a_full_layer": {"TiN(100)": {"cell": "1.78 nm², with 264 atoms in the slab and its layer, 2×2 k-points and a cutoff of 540 eV", "not_searched": ["The clean face's reaction Mo(cht)(CO)₃ → C₁₀H₇MoO₃* + H*, by C–H scission, with the H going to the face's N wasn't searched here.", "The clean face's reaction Mo(cht)(CO)₃ → MoC₁₀H₈O₃*, with new covalent bonds wasn't searched here."], "whole_molecule": {"held_by": "no bond or hydrogen bond, going by distances", "shortest_distances_Å": {"its C to an inhibitor's H": 2.64}, "height_of_its_Mo_above_the_undisturbed_layer's_highest_heavy_atom_Å": 3.8, "bader_charge_of_the_bound_molecule_e": -0.02, "binding_energy_eV": {"r²SCAN+rVV10": -0.52, "rev-vdW-DF2": -0.44, "optB88-vdW": -0.64, "spread": "0.20 eV (38%)"}, "vibrations": "estimated", "desorption": {"log10_rate_constant_per_second": {"r²SCAN+rVV10": ["at once", "at once", "at once"], "rev-vdW-DF2": ["at once", "at once", "at once"], "optB88-vdW": [11.7, 12.9, "at once"]}}}}, "SiO₂": "It wasn't calculated, since this layer isn't shown to stay at any of these temperatures, by any of the methods."}, "precursor_on_a_layer_with_one_molecule_missing": {"SiO₂": "It wasn't calculated, since this layer isn't shown to stay at any of these temperatures, by any of the methods."}, "run_times": {"about": "Measured hours of all the calculations that this pair draws on, most of which other records share. A card is a GPU.", "programs": ["dft", "dft", "PET-MAD-S 1.6.0", "simple-dftd3 1.7"], "r²SCAN+rVV10": {"core_hours": 2008.44, "card_hours": 2.23}, "rev-vdW-DF2": {"core_hours": 238.01}, "optB88-vdW": {"core_hours": 243.83}, "HSE06-D3(BJ)": {"core_hours": 2.72, "card_hours": 0.12}, "ωB97M-V": {"core_hours": 6.83, "card_hours": 0.25}, "searches, and other runs": {"core_hours": 787.5, "card_hours": 0.27}}}